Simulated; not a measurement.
{"formula": "Sm4N2S3", "space_group": "C2/m", "property": "Seebeck coefficient against doping and temperature", "of": {"carriers": "electrons"}, "method": {"name": "Boltzmann equation at a constant relaxation time, on HSE06's bands without spin–orbit coupling, as our own script fitted them to its levels and r²SCAN's", "program": "Our DFT code and BoltzTraP2 26.3.1", "known_error": "In our only tests with gaps over 1 eV in r²SCAN, on three oxides and TiCoSb, whose gaps reach 2.2 eV, it fell short of all 14 measured coefficients, typically by a third. Those tests were with spin–orbit coupling."}, "notes": ["BoltzTraP2 interpolated the bands from 423 k-points that symmetry leaves distinct, and misses further points near the edges by about 1 meV.", "Each mass is that of one parabolic band with as many electrons and the same conductivity or Seebeck coefficient.", "While one sign of carrier conducts, the coefficient depends on how the relaxation time changes with energy, and not on its length. The second set of values has scattering in proportion to the density of states, which in doped crystals missed measurements by more, nearly always falling short, and sometimes had the wrong sign.", "The highest power factor is sought among the dopings of 10¹⁷ to 10²¹ per cm³ that give the coefficient the carriers' own sign, and leave the Fermi level within 0.5 eV of the gap.", "Doping only moves the Fermi level in the static crystal's bands, which is crude at 10²¹ per cm³. Phonon drag and polarons are left out, and whether the crystal can be so doped or so heated isn't calculated.", "The remaining notes are on the crystal's structure and ground state.", "Sm is calculated as trivalent, with its 4f electrons held in the core, so their moment and levels are left out. Its PAW file is pslibrary's, regenerated with an added f projector that was set by agreement with VASP.", "Sm's empty 4f level may really lie below the conduction band, and narrow the gap.", "The gap in r²SCAN is typically 20 to 30% too narrow, by our tests."], "caution": "Some of these results are doubtful; see the notes after them.", "structure": {"cell": {"a": 13.246, "b": 3.927, "c": 10.137, "beta": 128.82}, "sites": [["Sm", "4i", 0.2439, 0, 0.3529], ["Sm", "4i", 0.4367, 0, 0.1441], ["N", "4i", 0.3543, 0, 0.6397], ["S", "2a", 0, 0, 0], ["S", "4i", 0.1698, 0, 0.781]], "relaxed_in": "r²SCAN", "starting_structure": "a measured one from the Crystallography Open Database"}, "values": {"net_doping_per_cm3": [1e+18, 1e+19, 1e+20, 1e+21], "seebeck_coefficient_microvolt_per_K": {"300 K": [-574, -376, -184, -28], "600 K": [-638, -440, -242, -56], "900 K": [-670, -472, -273, -79]}, "seebeck_coefficient_with_scattering_by_density_of_states_microvolt_per_K": {"300 K": [-538, -343, -170, -24], "600 K": [-629, -431, -237, -48], "900 K": [-665, -466, -269, -72]}, "seebeck_coefficient_by_axis_microvolt_per_K": {"best conducting": {"300 K": [-572, -375, -183, -27], "600 K": [-635, -437, -239, -57], "900 K": [-668, -470, -271, -81]}, "second": {"300 K": [-600, -402, -206, -30], "600 K": [-657, -459, -259, -54], "900 K": [-682, -483, -283, -72]}, "third": {"300 K": [-504, -306, -112, -25], "600 K": [-570, -372, -177, -55], "900 K": [-618, -420, -226, -98]}}, "conductivity_over_relaxation_time_1e18_per_ohm_m_s": {"300 K": [0.028, 0.28, 2.8, 28], "600 K": [0.028, 0.28, 2.8, 27], "900 K": [0.028, 0.28, 2.8, 26]}, "conductivity_over_relaxation_time_by_axis_1e18_per_ohm_m_s": {"best conducting": {"300 K": [0.066, 0.66, 6.6, 61], "600 K": [0.065, 0.65, 6.5, 60], "900 K": [0.063, 0.63, 6.3, 59]}, "second": {"300 K": [0.014, 0.14, 1.6, 21], "600 K": [0.017, 0.17, 1.8, 20], "900 K": [0.018, 0.18, 1.9, 19]}, "third": {"300 K": [0.0041, 0.04, 0.3, 0.91], "600 K": [0.0023, 0.023, 0.2, 0.95], "900 K": [0.0017, 0.017, 0.16, 1.0]}}, "fermi_level_above_the_conduction_band_bottom_eV": {"300 K": [-0.11, -0.05, 0.02, 0.25], "600 K": [-0.27, -0.15, -0.02, 0.24], "900 K": [-0.44, -0.26, -0.07, 0.24]}, "conductivity_mass_in_electron_masses": {"300 K": [1.0, 1.0, 1.0, 1.0], "600 K": [1.0, 1.0, 1.0, 1.0], "900 K": [1.0, 1.0, 1.0, 1.1]}, "seebeck_mass_in_electron_masses": {"300 K": [1.9, 1.9, 1.8, 0.93], "600 K": [1.5, 1.5, 1.5, 0.94], "900 K": [1.3, 1.3, 1.3, 0.92]}, "highest_power_factor_over_relaxation_time_1e10_W_per_m_K2_s": {"300 K": 9.8, "600 K": 19, "900 K": 26}, "doping_at_that_power_factor_per_cm3": {"300 K": 1e+20, "600 K": 2e+20, "900 K": 3e+20}, "seebeck_coefficient_at_that_power_factor_microvolt_per_K": {"300 K": -157, "600 K": -169, "900 K": -174}, "gap_of_these_bands_eV": 2.12}, "ground_state": {"method": "r²SCAN", "program": "our DFT code", "energy_above_hull_meV_per_atom": 0, "magnetic_order_without_4f_moments": "none"}, "notes_on_the_results": {"notes": ["The bands are r²SCAN's, corrected by a fit to HSE06's own levels at 60 k-points. Near the edges the fit misses a point that is left out of it by about 2 meV, on average.", "The bands have a gap of 2.12 eV, against a gap of 1.56 eV in r²SCAN. The 4f electrons of Sm are held in the core. That leaves out their moments, which would scatter the carriers, and their levels, which may lie in the gap and trap them.", "Within 0.3 eV of their bottom, the conduction bands have minima at the zone-boundary point k = (1, 0, 0) (one valley). Here k is in the reciprocal axes of the conventional cell. Valleys with a barrier of under 15 meV between them count as one.", "These bands leave out spin–orbit coupling, which our DFT code can't give with the PAW files that we made to hold 4f in the core. It would change the coefficient wherever it splits or moves a band's edge. In VASP's r²SCAN, the bands have a gap of 1.57 eV with it, and a gap of 1.57 eV without.", "The values without an axis are for grains of all orientations side by side. In so low a symmetry the axes are the conductivity's principal ones, which are found anew at each doping and temperature. It can conduct under 5% as well along the third as it does at best, so the coefficient there is of little use.", "The remaining notes are on the crystal's structure and ground state.", "Learned potentials relaxed some other structures of this formula and put them higher, and DFT didn't calculate them, so one may still be lower."]}, "run_times": {"this_property": ["Our DFT code, r²SCAN single point with band energies, 3 runs (9 atoms, 48 k-points): from 9 s (bands at 19 k-points) to 15 s (bands at 55 k-points) on 4 vCPUs (AMD EPYC), summing to 34 s.", "Our DFT code, r²SCAN single point with band energies, 2 runs (9 atoms, 48 k-points): 9 s (bands at 154 k-points) and 11 s (bands at 232 k-points) on 16 vCPUs (AMD EPYC).", "Gaussian-process model of a hybrid's correction to the bands, 3 runs: 1 to 2 s each on 4 vCPUs (AMD EPYC), summing to 5 s.", "Our DFT code, HSE06 single point with band energies, 2 runs (9 atoms, 30 k-points, light settings): 2.4 min (bands at 20 k-points) and 3.7 min (bands at 28 k-points) on 16 vCPUs (AMD EPYC).", "BoltzTraP2, band interpolation and Boltzmann transport (9 atoms, 7 bands, 423 irreducible k-points): 4 s on 4 vCPUs (AMD EPYC).", "BoltzTraP2, band interpolation and search for valleys (9 atoms, 7 bands, 423 irreducible k-points): 2 s on 4 vCPUs (AMD EPYC).", "Together these used 1.8 vCPU-hours."]}}